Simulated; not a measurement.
{"formula": "K2CaNiF6", "space_group": "Fm-3m", "property": "magnetic ground state among collinear orders", "method": {"name": "r²SCAN+U (U = 2.4 eV on Ni)", "program": "dft", "known_error": "On oxides and halides with a U in our tests, it told rightly whether a magnet has a net moment or is an antiferromagnet in 158 of 184, missed measured ordered moments by 0.3 μB on average, and gave an order to 10 of 11 that really have none. Its competing phases and elements may have used any of our builds. Put on one zero, their energies agreed within 0.13 meV per atom in nine of ten, but about one magnetic run in fifty ended in another state."}, "notes": ["The moments are spins alone, and a site's is that within a sphere whose radius is about 0.4 of its atom's shortest bond.", "In our tests on five chlorides and bromides, the gap in r²SCAN with a U was up to 1.5 eV too narrow. We have tested no fluoride, whose gap may be several eV too narrow."], "caution": "Some of these results are doubtful; see the notes after them.", "structure": {"cell": {"a": 8.407}, "sites": [["K", "8c", 0.25, 0.25, 0.25], ["Ca", "4a", 0, 0, 0], ["Ni", "4b", 0.5, 0.5, 0.5], ["F", "24e", 0.262, 0, 0]], "relaxed_in": "r²SCAN+U (U = 2.4 eV on Ni)", "starting_structure": "a calculated one from the Alexandria database"}, "values": {"magnetic_order": "antiferromagnetic", "kind_of_order_is_decided_in_this_method": false, "net_moment_μB_per_formula_unit": 0.0, "site_moments_μB": {"Ni": [1.75, -1.75]}, "list_of_orders": [{"order": "the ground state's order (spins opposed in half of the Ni–Ni pairs at 5.94 Å)", "energy_meV_per_magnetic_atom": -0.4}, {"order": "parallel spins", "energy_meV_per_magnetic_atom": 0}, {"order": "spins opposed in 2/3 of the Ni–Ni pairs at 5.94 Å", "energy_meV_per_magnetic_atom": 0.0}, {"order": "no moments", "energy_meV_per_magnetic_atom": 3141}]}, "ground_state": {"method": "r²SCAN+U", "program": "dft", "energy_above_hull_meV_per_atom": 21}, "notes_on_the_results": {"notes": ["By their coarse meshes of k-points, the list's energies can be several meV off.", "The lowest orders that were compared lie within 1 meV per magnetic atom of each other, so in this method the crystal would order only below about 10 K, if at all, unless other pairs of spins couple more strongly.", "The magnetic order is undecided, since the lowest states are too close to rank with confidence. One of them has a net moment of 2.0 μB per formula unit, and the values are for another. Spins are opposed in half of the Ni–Ni pairs at 5.94 Å and in all at 8.41 Å. The spins form alternating (111) layers, 4.9 Å apart.", "This is the lowest state found from four collinear starts. The list's distances and energies, per Ni, are from rougher runs with fewer k-points, on the structure relaxed from parallel spins. With the full k-points, and relaxed only where that promised a gain, this state lies 0.4 meV per Ni below parallel spins. Relaxing this order promised next to no gain, so its structure is the one to which the parallel start relaxed. The gap depends on the order: in r²SCAN+U and on the same k-points, another state, with a net moment of 2.0 μB per formula unit, has a gap that is 0.11 eV narrower. In the list, the state at +3141 is a metal."]}}